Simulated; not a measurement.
{"formula": "C12H8F2N2", "space_group": "P2_1/c", "property": "relaxed structure and formation energy", "method": {"name": "r²SCAN+rVV10", "program": "dft", "known_error": "On molecular and organic crystals with hydrogen in our tests, none with a Hubbard U, it put 14 formation energies 0.1 eV per atom below their measured enthalpies, and made volumes 5% too small, on average. Its competing phases and elements may have used any of our builds. Put on one zero, their energies agreed within 0.13 meV per atom in nine of ten, but about one magnetic run in fifty ended in another state."}, "notes": ["A learned potential took the relaxation's first steps, and DFT finished it. No distortion of lower symmetry was looked for, except any that an order of spins or orbitals brings, so the crystal may be unstable against one.", "The hull is built from a list of measured and predicted phases of these elements, in the same method. Most of those were relaxed by a learned potential and then loosely by DFT, which in a few left the potential's cell as it was.", "The formation energy leaves out zero-point energy, which matters with so much hydrogen.", "The cohesive energy is relative to free atoms, and not to free molecules.", "An organic compound can lie far above the hull and still keep, since its bonds change only over high barriers.", "The groups are judged by their atoms' distances, and leave out bonds to metals.", "A label such as C1 counts that element's sites, in the structure's order.", "The formation energy is relative to graphite, H₂ molecules, N₂ molecules and F₂ molecules.", "Our list of phases has no other structure of this formula, so none was compared."], "caution": "Some of these results are doubtful; see the notes after them.", "values": {"formation_energy_eV_per_atom": -0.095, "energy_above_hull_meV_per_atom": 386, "cohesive_energy_eV_per_atom": 5.2, "band_gap_eV": 1.84, "gap_is_direct": false, "least_direct_gap_eV": 1.92, "density_g_per_cm3": 1.58, "volume_Å3_per_atom": 9.57, "magnetic_order": "none", "covalent_groups_of_non_metals_per_formula_unit": {"C12H8F2N2": 1}, "dimensions_of_bonding": 0, "is_polar": false, "nearest_neighbours_Å": {"C–H": 1.08, "N–N": 1.26, "C–F": 1.35, "C–C": 1.38}, "neighbours": {"C1, C3, C5 and C6": "1 H at 1.08 to 1.09 Å and 2 C at 1.38 to 1.40 Å (C–C–C 119 to 121°)", "C2": "2 C at 1.40 Å and 1 N at 1.40 Å", "C4": "1 F at 1.35 Å and 2 C at 1.38 and 1.40 Å", "H1, H2, H3 and H4": "1 C at 1.08 to 1.09 Å", "N": "1 N at 1.26 Å and 1 C at 1.40 Å (N–N–C 114°)", "F": "1 C at 1.35 Å"}, "lowest_mixture_of_other_formulas": [{"formula": "NH4F", "space_group": "P-43m", "share_of_atoms": 0.5, "formation_energy_eV_per_atom": -0.962, "structure_is_from": "our own calculations"}, {"formula": "C", "share_of_atoms": 0.5}], "energy_above_that_mixture_meV_per_atom": 386}, "measured": ["Measured at 100 K: a = 9.779 Å, b = 3.735 Å, c = 13.188 Å and β = 95.49° (Karanam and Choudhury, Crystal Growth & Design, 2013; COD 4508435). The relaxed volume is 4.2% smaller. In the measured cell, the relaxed fractional coordinates put every atom but H within 0.09 Å of its measured place, and every H within 0.23 Å. A measured place of H is often rough, above all where it was found with X-rays, which hardly see H and put it too near the atom that it is bonded to.", "Measured: volume 10.15 Å³/atom (100 K, diffraction).", "Measured: volume 10.29 Å³/atom (100 K, diffraction)."], "structure": {"cell": {"a": 9.754, "b": 3.652, "c": 12.963, "beta": 95.8}, "sites": [["C", "4e", 0.1159, 0.1176, 0.337], ["C", "4e", 0.1506, 0.5233, 0.9369], ["C", "4e", 0.2115, 0.1244, 0.2653], ["C", "4e", 0.2852, 0.6498, 0.9615], ["C", "4e", 0.3446, 0.5072, 0.7924], ["C", "4e", 0.3825, 0.6435, 0.8912], ["H", "4e", 0.0123, 0.2202, 0.3183], ["H", "4e", 0.1834, 0.2342, 0.1882], ["H", "4e", 0.4193, 0.5053, 0.736], ["H", "4e", 0.4849, 0.749, 0.914], ["N", "4e", 0.0614, 0.5441, 0.0147], ["F", "4e", 0.3212, 0.7124, 0.5567]], "relaxed_in": "r²SCAN+rVV10", "before_relaxation": {"source": "a measured one from the Crystallography Open Database", "space_group": "P2_1/c", "cell": {"a": 9.779, "b": 3.735, "c": 13.188, "beta": 95.49}, "sites": [["C", "4e", 0.1158, 0.1049, 0.3381], ["C", "4e", 0.1503, 0.5281, 0.9361], ["C", "4e", 0.2105, 0.1041, 0.2672], ["C", "4e", 0.2832, 0.6538, 0.9595], ["C", "4e", 0.3422, 0.5268, 0.793], ["C", "4e", 0.379, 0.6556, 0.89], ["H", "4e", 0.0262, 0.197, 0.3202], ["H", "4e", 0.1856, 0.1933, 0.2005], ["H", "4e", 0.4072, 0.5278, 0.7438], ["H", "4e", 0.4691, 0.7439, 0.9083], ["N", "4e", 0.0609, 0.5417, 0.015], ["F", "4e", 0.3193, 0.7162, 0.5544]]}}, "notes_on_the_results": {"notes": ["The strongest bonds, judged by their lengths, form separate C₁₂H₈N₂F₂ groups, and the shortest contact between those is H–H at 2.41 Å. Between atoms other than H it is C–F at 3.13 Å.", "The NH₄F in the mixture lies 11 meV per atom below a measured form, which is in space group P6_3mc (COD 2107259).", "No moments survive from a start with parallel spins.", "The band gap is indirect, from Γ to the zone-boundary point k = (0, 0.5, 0). The least direct gap lies at a point near k = (0, 0.45, 0). Here k is in the reciprocal axes of the conventional cell.", "In our tests on crystals of molecules, so narrow a gap in r²SCAN+rVV10 was typically 25 to 40% narrower than HSE06's, which may itself be too narrow."]}, "run_times": {"relaxation_and_ground_state": ["The learned potential PET-MAD, first guess at the structure, which DFT may not use (48 atoms): 21 s on 4 vCPUs (Intel Xeon).", "r²SCAN+rVV10 single point (48 atoms, 20 k-points, spin-polarised): 7 s on 16 vCPUs (AMD EPYC).", "r²SCAN+rVV10 relaxation, 3 runs (48 atoms): from 10 s (20 k-points, 2 steps) to 12 s (20 k-points, 13 steps) on 16 vCPUs (AMD EPYC), summing to 33 s.", "r²SCAN+rVV10 single point with band energies, 3 runs (48 atoms, 20 k-points): from 7 s (bands at 8 k-points) to 9 s (bands at 54 k-points) on 16 vCPUs (AMD EPYC), summing to 24 s.", "Together these used 18 vCPU-minutes."]}}